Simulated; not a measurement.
{"formula": "TiO2", "space_group": "P4_2/mnm", "property": "relaxed structure and ground state", "method": {"name": "rVV10", "program": "VASP 6.6.1", "in_general": "The crystal is relaxed with density functional theory in VASP, a plane-wave PAW code, using rVV10, a nonlocal van der Waals functional, with spin. DFT starts from a learned potential's guess (PET-MAD or PET-OMat) where that lies near the starting structure, and from the starting structure too where the guess goes far. A few collinear magnetic orders are tried wherever a moment survives, and the relaxation keeps the starting symmetry unless such an order lowers it. All this is at 0 K, for perfectly ordered crystals, without zero-point energy, spin–orbit coupling or a Hubbard U. VASP gives the energies, forces and stresses, and our own optimiser moves the atoms and the cell, with the stress corrected for the finite cutoff."}, "structure": {"cell": {"a": 4.648, "c": 2.982}, "sites": [["Ti", "2a", 0, 0, 0], ["O", "4f", 0.3045, 0.3045, 0]], "relaxed_in": "rVV10", "starting_structure": "a measured one from the Crystallography Open Database", "before_relaxation": {"space_group": "P4_2/mnm", "cell": {"a": 4.592, "c": 2.957}, "sites": [["Ti", "2a", 0, 0, 0], ["O", "4f", 0.305, 0.305, 0]]}}, "values": {"volume_Å3_per_atom": 10.74, "density_g_per_cm3": 4.12, "formation_energy_eV_per_atom": -3.244, "band_gap_eV": 1.78, "least_direct_gap_eV": 1.78, "magnetic_order": "none"}, "measured": ["Measured at 300 K: a = 4.592 Å and c = 2.957 Å (Swope et al., American Mineralogist 80, 448, 1995; COD 9001681). The relaxed volume is 3.3% larger. In the measured cell, the relaxed fractional coordinates put every atom within 0.01 Å of its measured place."], "notes_on_the_results": {"notes": ["Relaxed TiO₂: space group P4_2/mnm, 6 atoms in the primitive cell, 10.74 Å³ per atom, 4.12 g/cm³", "Neighbours: Ti has 6 O (4 at 1.97 and 2 at 2.00 Å) [TiO₆ octahedron, angles 82 to 98°]. O has 3 Ti (2 at 1.97 and 1 at 2.00 Å). The shortest Ti–Ti distance is 2.98 Å.", "Formation energy: −3.244 eV per atom, from hcp Ti (space group P6_3/mmc) and O₂ molecules.", "Magnetism: no moments survive from a start with parallel spins.", "Band gap (rVV10): 1.78 eV, direct, at Γ."]}, "run_times": {"this_calculation": ["VASP, rVV10 single point, 2 runs (6 atoms): 22 s (72 k-points, spin-polarised, light settings) and 41 s (300 k-points) on 16 vCPUs (AMD EPYC).", "The learned potential PET-OMat, finite-difference Hessian to precondition DFT's relaxation (6 atoms): 9 s on 4 vCPUs (AMD EPYC).", "VASP, rVV10 relaxation (6 atoms, 72 k-points, 3 steps): 42 s on 16 vCPUs (AMD EPYC).", "VASP, rVV10 single point with band energies (6 atoms, 128 k-points, bands at 139 k-points): 56 s on 16 vCPUs (AMD EPYC).", "Together these used 44 vCPU-minutes."]}}